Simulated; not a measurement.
{"what": "Modifying a surface, as before an etch: added I, on bare Si(111), with adatoms and rest atoms (2×2)", "coverage": "16 I atoms in the cell, which is 10.4 per nm², or 4/3 for each (1×1) cell of the unreconstructed face", "series": "The coverage changes, through 2, 4, 6, 8, 12, 16 and 18 in the cell.", "method": "Plane-wave PAW DFT in our DFT code, with a smooth cutoff centred on 570 eV, a Γ-centred 3×3 mesh, a dipole correction, and Gaussian smearing of 0.02 eV, extrapolated to zero. Slabs and gases were relaxed in r²SCAN+rVV10. RPBE, rev-vdW-DF2 and HSE06 are single points on the r²SCAN+rVV10 structures and lattice, and of those only rev-vdW-DF2 has dispersion. The cell keeps the untreated lattice, so a modified layer can be strained. Energies have no zero-point, thermal or spin–orbit terms, and none is a barrier. Each slab's energy had a search for lower electronic states, spin-polarised ones included (a lighter one in HSE06). Each gas is the lowest of a few shapes, in each functional's own lowest spin, which needn't be the measured ground state.", "starting_surface": "H₁₂Si₇₅, over 153.5 Å². The slab was cut from the bulk crystal, with 3 bilayers, adatoms on T4 sites and an H-capped back. The lowest bilayer and its H are held. The (2×2) pattern is a model of the real face's larger 7×7 reconstruction.", "search": "Basin hopping with short anneals, on the learned potentials PET-MAD-XS and PET-MAD-S (1.6), which have no spin, tried 7,877 structures, with the added atoms on the surface, in its bonds and beneath it. From the lowest, 200 more were tried on another learned potential. In at least one round the lowest there didn't count, as part of its layer had come off or stood too high. The lowest structures at a neighbouring coverage (after a further search) and with other added elements were also tried here, first on a learned potential. The structure shown was missed by this coverage's own search, and found by a further search from a neighbouring coverage's lowest. The surface's own atoms could move, but none was added or lost. A structure didn't count if a molecule had come off, if two like added atoms had bonded, if one lay among the held atoms, or if it stood over 6 Å above the starting top. DFT calculated 9 of them and relaxed 5, with PET-MAD-S choosing the optimiser's steps. The lowest in this cell needn't be the real surface's form, nor one that it can reach.", "known_errors": "This kind's check against measurements passed for structures, and missed for energies and levels. In r²SCAN+rVV10, 25 bond lengths of adatoms on metals, Si and Ge were off by a mean 1.3% (0.03 Å), and the commonest site was right in all 30 layers, though for I on Ni(100) the lowest structure was a rebuilt one, and not the measured overlayer. It overbound H, O, Cl and I on metals by a mean 12% of the bond to the free atom (0.41 eV in 14 cases, against a mark of 8%), and by 28% in the four with a halogen. On those 14, rev-vdW-DF2 erred by 12% and RPBE by 5%. They take the lowest calculated coverage, which can be below the measured one. In r²SCAN+rVV10, eight changes of a work function, ionisation energy or electron affinity were off by a mean 38% (0.51 eV, against a mark of 25%), and 11 of 12 measured signs were right. The largest error was 87% (2.6 eV), for O on diamond, where the search found a rebuilt layer that the real surface needn't have. No binding energy was checked on a semiconductor. Against nine measured enthalpies of reactions among main-group gases, the bare electronic energies were off by a mean 2% (0.16 eV) in r²SCAN+rVV10, 8% in RPBE, 5% in rev-vdW-DF2 and 2% in HSE06. Against four of tungsten's fluorides, which also lack spin–orbit coupling, r²SCAN+rVV10 overbound by a mean 7% (0.9 eV). Removal energies haven't been checked against measurements, and aren't etch rates. They can jump by several eV between coverages, with how well the hole heals. Of about 1,600 whose remaining atoms another calculation also reached, a fifth were over 10% lower with the rest in its lowest known form. RPBE's removal energies can be far below the others'. In one test each on Si, TiN and HfO₂, relaxing the slabs in RPBE at its own volume raised them by 1, 5 and 19% (up to 0.65 eV), which closed under a fifth of that difference. A second search, twice as hard and from another seed, ended over 0.05 eV a cell above or below the first in 3 of 78 plain overlayers, and in 33 of 76 rebuilt layers. Those 33 differed by a median 3% of the mean reaction energy (0.04 eV), and four by over 10%. On the same structures and one k-point, VASP differed from our DFT code by a mean 0.7% in both 173 reaction energies (0.01 eV) and 100 removal energies (0.03 eV). Lower structures can still have been missed. A rebuilt layer's shift of levels depends on the structure that its search ended in, which all the methods share. In 76 such layers a second search moved it by a mean 22% (0.24 eV) in r²SCAN+rVV10, and by up to 2 eV, with a change of sign. It moved 78 plain overlayers' shifts by a mean 4%, and seven of those by 0.05 to 0.5 eV.", "lowest_structure_in_r²SCAN+rVV10": "Back bonds broken in the cell: 14. Added atoms that lie beneath a neighbour: 1. Atoms other than H, N, O, S and halogens that lie over 1.2 Å from the starting places that they best match: 5 Si (up to 6.6 Å; 3 lifted by over 1.5 Å, and at most 4.7). New bonds among the surface's own atoms: 4 Si–Si. DFT also reached a lower structure, which doesn't count, as SiI₄ had come off it. The lowest that doesn't count lies 0.20 eV a cell below this one (under 1% of the first reaction's size).", "reaction_energies_eV (negative is downhill)": [{"reaction": "1/2 I₂(g) → I(surface)", "mean_from_the_starting_surface": {"r²SCAN+rVV10": -1.33, "RPBE": -0.77, "rev-vdW-DF2": -1.23, "HSE06": -1.09}, "methods_on_its_sign": "they agree", "mean_from_12_to_16_in_the_cell": {"r²SCAN+rVV10": 0.05, "RPBE": 0.3, "rev-vdW-DF2": -0.04, "HSE06": 0.28}}, {"reaction": "I(g) → I(surface)", "mean_from_the_starting_surface": {"r²SCAN+rVV10": -2.38, "RPBE": -1.77, "rev-vdW-DF2": -2.35, "HSE06": -2.13}, "methods_on_its_sign": "they agree"}, {"reaction": "HI(g) → I(surface) + 1/2 H₂(g)", "mean_from_the_starting_surface": {"r²SCAN+rVV10": -1.28, "RPBE": -0.73, "rev-vdW-DF2": -1.22, "HSE06": -1.01}, "methods_on_its_sign": "they agree"}], "taking_off_an_atom": {"about": "The energy to take one atom of the surface into the gas, alone or with ligands from within 5 Å. PET-MAD-S ranked up to 12 unlike atoms that have enough within that reach, mostly with only their own and the nearest others, and DFT relaxed what the easiest of those left behind. That had no further search, so each value is an upper bound on its reaction's energy in this cell. A lone atom was taken from a modified site. Bonds and moves are net changes, since a like atom can drop into the hole. Only these products were tried.", "from_this_surface": [{"leaves_as": "SiI₃(g)", "its_unpaired_electrons_in_r²SCAN+rVV10": 1, "energy_eV": {"r²SCAN+rVV10": 1.38, "RPBE": -0.04, "rev-vdW-DF2": 1.57, "HSE06": 0.77}, "methods_on_the_sign": "they disagree, though the two with dispersion agree", "bonds_cut": {"Si–Si": 2, "Si–I": 1}, "net_bonds_gained_by_the_rest": {"Si–Si": 3, "Si–I": -1}, "its_ligands": "It had 2 of its 3 ligands, and took 1 from other atoms.", "atoms_tried": 5, "largest_move_of_the_rest_Å": 3.38, "doubts": ["Some of these results are doubtful; see the notes after them."], "notes_on_the_results": {"doubts": ["It has little or no gap in r²SCAN+rVV10, and the mesh was chosen for a slab with one."]}}, {"leaves_as": "SiI₂(g)", "its_unpaired_electrons_in_r²SCAN+rVV10": 0, "energy_eV": {"r²SCAN+rVV10": 1.89, "RPBE": 0.42, "rev-vdW-DF2": 1.6, "HSE06": 1.17}, "methods_on_the_sign": "they agree", "bonds_cut": {"Si–Si": 1, "Si–I": 1}, "net_bonds_gained_by_the_rest": {"Si–I": 1}, "its_ligands": "It had 2 of its 2 ligands already.", "atoms_tried": 5, "largest_move_of_the_rest_Å": 1.95}, {"leaves_as": "SiI₄(g)", "its_unpaired_electrons_in_r²SCAN+rVV10": 0, "energy_eV": {"r²SCAN+rVV10": 0.87, "RPBE": -1.26, "rev-vdW-DF2": 0.96, "HSE06": -0.1}, "methods_on_the_sign": "they disagree, though the two with dispersion agree", "bonds_cut": {"Si–Si": 1, "Si–I": 1}, "net_bonds_gained_by_the_rest": {"Si–Si": 2, "Si–I": -1}, "its_ligands": "It had 3 of its 4 ligands, and took 1 from other atoms.", "atoms_tried": 5, "largest_move_of_the_rest_Å": 4.57}], "from_the_starting_surface": [{"leaves_as": "Si(g)", "its_unpaired_electrons_in_r²SCAN+rVV10": 2, "energy_eV": {"r²SCAN+rVV10": 5.23, "RPBE": 4.85, "rev-vdW-DF2": 5.2, "HSE06": 5.11}, "methods_on_the_sign": "they agree", "bonds_cut": {"Si–Si": 4}, "atoms_tried": 5, "largest_move_of_the_rest_Å": 0.53}]}, "the_modified_layer": {"about": "All in r²SCAN+rVV10, as means over each group. For the surface's own atoms, two numbers are the values before and after the modification. Bonds are judged by distance. A back bond joins two of the starting surface's atoms, other than H and terminal groups, and counts as broken once it's 25% longer or another atom has gone into it. ICOHP (more negative for a stronger covalent bond, and not a bond energy) and the bond order ICOBI come from our DFT code's own, still provisional projection, and compare only between bonds of the same elements. Bader's charges are left out where their basins are in doubt. Löwdin's depend on the projection, and show only trends.", "added_atoms": [{"atoms": "13 I, bonded to 1 Si", "height_over_those_Å": 1.88, "Bader_charge_e": -0.51, "Löwdin_charge_e": -0.05, "I–Si": {"length_Å": 2.472, "range_Å": [2.45, 2.53], "ICOHP_eV": -5.24, "ICOBI": 0.92}}, {"atoms": "2 I, bonded to 2 Si", "height_over_those_Å": 1.12, "Bader_charge_e": -0.39, "Löwdin_charge_e": 0.27, "I–Si": {"length_Å": 2.617, "range_Å": [2.55, 2.71], "ICOHP_eV": -3.74, "ICOBI": 0.69}}, {"atoms": "1 I, bonded to 1 Si, with at least one of those over 0.6 Å above it", "height_over_those_Å": -2.16, "Bader_charge_e": -0.48, "Löwdin_charge_e": 0.0, "I–Si": {"length_Å": 2.453, "ICOHP_eV": -5.28, "ICOBI": 0.9}}], "lowest_and_highest_added_atom_over_the_starting_top_Å": [-1.05, 5.25], "mean_distance_to_the_nearest_like_added_atom_Å": {"I": 3.77}, "the_surface's_atoms": [{"atoms": "10 Si, bonded to 1 I of the added atoms", "rise_Å": 0.01, "Bader_charge_e": [-0.03, 0.29], "change_of_Löwdin_charge_e": 0.13, "back_bonds_an_atom": {"before": 3.9, "kept": 2.8, "broken": 1.1, "new": {"Si": 0.2}}, "kept_back_bonds": {"to": "Si", "length_Å": [2.385, 2.351], "ICOHP_eV": [-5.12, -5.49], "ICOBI": [0.89, 0.904]}}, {"atoms": "1 lifted Si, bonded to 1 I of the added atoms", "rise_Å": 3.0, "Bader_charge_e": [0.05, 0.2], "change_of_Löwdin_charge_e": 0.05, "back_bonds_an_atom": {"before": 4.0, "kept": 2.0, "broken": 2.0, "new": {"Si": 1.0}}, "kept_back_bonds": {"to": "Si", "length_Å": [2.379, 2.442], "ICOHP_eV": [-5.4, -5.04], "ICOBI": [0.935, 0.884]}}, {"atoms": "1 Si, bonded to 2 I of the added atoms", "rise_Å": 1.3, "Bader_charge_e": [0.13, 0.78], "change_of_Löwdin_charge_e": 0.11, "back_bonds_an_atom": {"before": 4.0, "kept": 1.0, "broken": 3.0, "new": {"Si": 1.0}}, "kept_back_bonds": {"to": "Si", "length_Å": [2.471, 2.42], "ICOHP_eV": [-4.28, -5.1], "ICOBI": [0.852, 0.876]}}, {"atoms": "1 lifted Si, bonded to 2 I of the added atoms", "rise_Å": 4.73, "Bader_charge_e": [-0.13, 0.97], "change_of_Löwdin_charge_e": 0.18, "back_bonds_an_atom": {"before": 4.0, "kept": 1.0, "broken": 3.0, "new": {"Si": 1.0}}, "kept_back_bonds": {"to": "Si", "length_Å": [2.403, 2.462], "ICOHP_eV": [-5.29, -4.93], "ICOBI": [0.906, 0.836]}}, {"atoms": "1 lifted Si, bonded to 3 I of the added atoms", "rise_Å": 3.73, "Bader_charge_e": [0.13, 1.42], "change_of_Löwdin_charge_e": 0.2, "back_bonds_an_atom": {"before": 4.0, "kept": 0.0, "broken": 4.0, "new": {"Si": 1.0}}}], "broken_back_bonds_in_the_cell": 14}, "levels_eV": {"about": "The edges are the highest filled and lowest empty levels on the mesh, from the vacuum over the top face. The whole slab's are often states of its untreated back, so the upper half's take only levels with a third or more of their weight above about the starting slab's middle, and can jump by 1 eV or more as a level crosses that share. They are a thin slab's, which may be surface states, and aren't the bulk's ionisation energy or electron affinity.", "edges": {"r²SCAN+rVV10": {"before": {"whole_slab": [-5.07, -4.35], "upper_half": [-5.07, -4.35]}, "after": {"whole_slab": [-4.6, -4.34], "upper_half": [-4.6, -4.34]}}, "HSE06": {"before": {"whole_slab": [-5.21, -4.15], "upper_half": [-5.21, -4.15]}, "after": {"whole_slab": [-4.76, -4.22], "upper_half": [-4.76, -4.22]}}}, "rise_of_the_vacuum_level_over_the_held_atoms'_potential": {"r²SCAN+rVV10": 0.16, "RPBE": 0.15, "rev-vdW-DF2": 0.17, "HSE06": 0.28}}, "other_structures": {"others_that_r²SCAN+rVV10_relaxed_to_within_0.01_to_0.2_eV_a_cell": 0, "some_with_other_sites_or_bonds (which needn't be the next lowest)": [{"r²SCAN+rVV10_energy_above_this_one_eV_a_cell": 0.79, "added_atoms": "12 I bonded to 1 Si; 2 I bonded to 2 Si; 2 I bonded to 2 Si, with at least one of those over 0.6 Å above it. Broken bonds of the surface's own: 11."}]}, "structure": {"about": "Relaxed in r²SCAN+rVV10, in Cartesian Å, and without its 60 deepest atoms.", "cell": [[13.315, 0.0, 0.0], [-6.657, 11.531, 0.0], [0.0, 0.0, 29.0]], "added": ["I 8.65 2.03 16.98", "I 4.83 0.93 16.88", "I 7.46 5.76 16.37", "I 3.62 4.48 16.10", "I -1.66 8.61 15.10", "I -5.01 11.30 14.87", "I 0.20 11.51 13.66", "I 8.53 3.39 13.30", "I 1.92 7.80 12.99", "I 5.37 9.54 12.94", "I 5.42 5.66 12.90", "I 11.97 1.74 12.89", "I 2.18 3.58 12.88", "I -1.23 5.55 12.88", "I 8.85 7.70 12.87", "I 2.20 11.47 10.68"], "others": ["Si 7.37 3.48 15.46", "Si 5.09 2.69 15.18", "Si -1.70 9.96 13.03", "Si 4.38 2.00 12.92", "Si -3.53 11.50 12.92", "Si 5.60 1.98 10.83", "Si -1.24 9.53 10.69", "Si -4.41 11.40 10.67", "Si 2.15 7.52 10.55", "Si 5.53 9.48 10.50", "Si 12.11 1.91 10.43", "Si 5.50 5.65 10.41", "Si -1.30 5.59 10.41", "Si 8.79 7.44 10.41", "Si 2.15 3.72 10.34", "Si 8.39 3.11 9.97", "Si 4.46 0.06 9.87", "Si 7.77 9.49 9.80", "Si 1.06 1.74 9.78", "Si 0.95 9.36 9.76", "Si 4.41 3.69 9.75", "Si -2.28 7.61 9.75", "Si 4.38 7.59 9.75", "Si 0.96 5.65 9.75", "Si 7.73 5.44 9.69", "Si 10.79 3.71 9.66", "Si 4.57 11.43 9.64"]}, "run_times": ["r²SCAN+rVV10 relaxation of the starting surface in our DFT code, with other functionals' single points (87 atoms): 509 s on 16 vCPUs (AMD EPYC).", "r²SCAN+rVV10 relaxations of a gas in our DFT code, with other functionals' single points, 8 runs (1 to 5 atoms): 29 to 745 s each on 8 vCPUs (AMD EPYC, Intel Xeon).", "r²SCAN+rVV10 relaxations with the treatment undone, in our DFT code (87 atoms): 281 s on 16 vCPUs (AMD EPYC 9755).", "r²SCAN+rVV10 relaxations of the surfaces that products leave behind, in our DFT code, with other functionals' single points (86 atoms): 1,273 s on 16 vCPUs (AMD EPYC).", "HSE06 single points in our DFT code, from r²SCAN+rVV10's states, 3 runs (87 to 103 atoms): 58 to 164 s each on one H100.", "basin hopping on the learned potentials PET-MAD-XS and PET-MAD-S (1.6), 4 runs (103 atoms): 2,327 to 3,835 s each on 16 vCPUs (AMD EPYC, Intel Xeon).", "random changes to structures, with no calculation: 6 s on 4 vCPUs (AMD EPYC).", "relaxations with a learned potential, and not DFT, 3 runs (103 atoms): 1 to 33 s each on one shared H100.", "r²SCAN+rVV10 relaxations of a coverage's candidates in our DFT code, with other functionals' single points, 2 runs (103 atoms): 1,856 to 4,269 s each on 16 vCPUs (AMD EPYC, Intel Xeon 6975P-C).", "r²SCAN+rVV10 relaxations of the surfaces that products leave behind, in our DFT code, with other functionals' single points, 2 runs (98 to 99 atoms): 4,152 to 6,550 s each on 32 vCPUs (AMD EPYC 9755)."]}